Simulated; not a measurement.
{"formula": "ZnGaAlTe4", "space_group": "I-4", "property": "orbital make-up of the electronic states", "method": {"name": "r²SCAN+rVV10, with Löwdin's projections of the states", "program": "our DFT code", "known_error": "In our tests on 61 crystals, our DFT code and VASP agreed within 0.05 eV on a centre and 1 point on a share nine times in ten, but another choice of orbitals often changes a share by 10 to 60% of itself, and typically moves a centre by 0.1 eV, or by 0.3 for an early metal's d and 0.7 for a metal's p."}, "notes": ["Our DFT code projects the states on free atoms' orbitals, made orthogonal by Löwdin's method, and our own script averages over energy, so counts and shares are approximate.", "A shell's centre is the mean energy of the middle 80% of its filled states, over all its element's atoms, and its marks are the means around their 10% and 90% points. Its count includes its share of the bonds, so a formally empty shell has one too.", "In our tests against measurement (in arXiv:1505.05245 and arXiv:2007.11150), r²SCAN put the d states of Zn and Cd 1.6 to 3.2 eV too high.", "Energies are from the valence-band top, and states are counted down to −17 eV. A shell may have gaps between its marks, so its centre is a mean and needn't be a level. Weight in a distant band can pull a mark far out, and the centre too.", "The shares of the highest filled and the lowest empty state are means over any states that are degenerate with them. Those within 0.3 eV can differ, since a flatter band nearby can outweigh that state.", "The rest of the states lies in shells that aren't named, such as most elements' outer s, or in no orbital, as between the atoms. Most metals' empty p shells aren't projected on, so their neighbours' counts and shares take in part of that weight.", "These states are calculated without spin–orbit coupling, which would split Te 5p.", "The remaining notes are on the crystal's structure and ground state.", "The gap in r²SCAN+rVV10 is typically 20 to 30% too narrow, by our tests.", "With spin–orbit coupling a gap in r²SCAN+rVV10 is usually too narrow, so it needn't be nearer the real one than the gap without."], "values": {"filled_shells": {"Zn 3d": {"electrons_per_atom": 10.0, "centre_eV": -6.85, "lower_mark_eV": -7.0, "upper_mark_eV": -6.7}, "Ga 4s": {"electrons_per_atom": 1.2, "centre_eV": -6.95, "lower_mark_eV": -11.7, "upper_mark_eV": -4.2}, "Ga 4p": {"electrons_per_atom": 1.9, "centre_eV": null, "lower_mark_eV": null, "upper_mark_eV": -1.4}, "Al 3p": {"electrons_per_atom": 1.8, "centre_eV": null, "lower_mark_eV": null, "upper_mark_eV": -1.4}, "Te 5s": {"electrons_per_atom": 1.7, "centre_eV": -10.9, "lower_mark_eV": -11.8, "upper_mark_eV": -6.6}, "Te 5p": {"electrons_per_atom": 4.5, "centre_eV": -2.32, "lower_mark_eV": -5.2, "upper_mark_eV": -0.6}}, "shares_within_0.3_eV_of_the_valence_band_top_percent": {"Te 5p": 91, "Al 3p": 2, "Te 5s": 1, "Ga 4p": 1, "Zn 3d": 1, "the rest": 3}, "shares_within_0.3_eV_of_the_conduction_band_bottom_percent": {"Te 5p": 46, "Ga 4s": 34, "Al 3p": 5, "Ga 4p": 2, "Te 5s": 1, "the rest": 12}, "shares_of_the_highest_filled_state_percent": {"Te 5p": 93, "Te 5s": 1, "Zn 3d": 1, "Al 3p": 1, "Ga 4p": 1, "the rest": 3}, "shares_of_the_lowest_empty_state_percent": {"Te 5p": 47, "Ga 4s": 36, "Al 3p": 5, "the rest": 12}}, "structure": {"cell": {"a": 5.985, "c": 11.837}, "sites": [["Zn", "2a", 0, 0, 0], ["Ga", "2c", 0, 0.5, 0.25], ["Al", "2b", 0, 0, 0.5], ["Te", "8g", 0.2341, 0.263, 0.6328]], "relaxed_in": "r²SCAN+rVV10", "starting_structure": "a calculated one from the Open Quantum Materials Database"}, "ground_state": {"method": "r²SCAN+rVV10", "program": "our DFT code", "energy_above_hull_meV_per_atom": 1, "magnetic_order": "none"}, "notes_on_the_results": {"notes": ["Part of Ga 4p lies far down, among the s bands, which pull its lower mark down to −11.1 eV, and can pull its centre too, which comes out at −4.63 eV, so neither is given as a value.", "Part of Al 3p lies far down, among the s bands, which pull its lower mark down to −11.2 eV, and can pull its centre too, which comes out at −4.80 eV, so neither is given as a value."]}, "run_times": {"this_property": ["Our DFT code, r²SCAN+rVV10 single point with density of states (7 atoms, 5×5×5 k-mesh, 11×11×11 k-mesh for the density of states): 24 s on 16 vCPUs (AMD EPYC)."]}}